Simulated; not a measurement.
{"formula": "ScCuAgGa", "space_group": "F-43m", "property": "optical response and colour of a metal", "method": {"name": "r²SCAN", "program": "dft", "known_error": "In our tests on 21 metals, its reflectance near 633 nm missed the measured one by 4 percentage points in the median, but by 19 to 28 in copper, TiN and AuAl₂, and in an earlier test by 38 in VN."}, "notes": ["The spectrum is that of independent particles, without local fields or spin–orbit coupling. The free electrons' damping isn't calculated, but taken as 0.1 eV. The transitions between bands are smeared by 0.1 eV, and their lifetimes, which would smooth peaks and dips, are left out.", "A reflectance is a flat surface's at normal incidence, and the colour is that of its mirror reflection in daylight. They and ε are means over polarisations. The film is free-standing and has that mean ε, and the sunlight is AM1.5G. The sphere is far smaller than the wavelength, and a value for a range is a mean over photon energy. The dip is the lowest clear local minimum from 390 to 750 nm, and its place is only rough.", "r²SCAN puts the filled d bands of Cu and Ag too high, so any transitions from them begin too low, in a true metal by some tenths of an eV.", "The lowest plasmon is taken as the first energy at which ε₁ rises through zero with an ε₂ under 2, or under 5 if that zero is sharp. The strongest peak of energy loss can lie far higher. Over 8 eV ε₁ often grazes zero, so the plasmon can be many eV wide, and another zero could have counted. Its energy hasn't been tested against measurement."], "values": {"unscreened_plasma_energy_of_free_electrons_eV": 4.94, "lowest_plasmon_eV": 13.37, "interband_onset_eV": null, "reflectance_percent": {"450 nm": 42, "550 nm": 57, "633 nm": 55, "650 nm": 54}, "permittivity_at_633_nm": {"ε1": 2.6, "ε2": 24}, "dip_in_reflectance": {"wavelength_nm": 460, "reflectance_percent": 41}, "interband_ε2": {"0.5 eV": 19, "0.75 eV": 13, "1 eV": 11, "1.25 eV": 22, "1.5 eV": 25, "2 eV": 24, "3 eV": 12, "5 eV": 11}, "colour_CIELAB": {"L*": 79, "a*": -2, "b*": 14, "C*": 14}, "sunlight_absorbed_by_an_opaque_piece_percent": 46, "daylight_through_a_10_nm_film_percent": 25, "absorption_of_a_small_sphere_in_water_um2_per_um3": {"400 to 700 nm": 17, "700 to 1350 nm": 5.9}, "mean_interband_ε2_from_800_to_2500_nm": 17}, "structure": {"cell": {"a": 6.357}, "sites": [["Sc", "4a", 0, 0, 0], ["Cu", "4c", 0.25, 0.25, 0.25], ["Ag", "4d", 0.75, 0.75, 0.75], ["Ga", "4b", 0.5, 0.5, 0.5]], "relaxed_in": "r²SCAN", "starting_structure": "a calculated one from the Open Quantum Materials Database"}, "ground_state": {"method": "r²SCAN", "program": "dft", "energy_above_hull_meV_per_atom": 116, "magnetic_order": "none"}, "notes_on_the_results": {"notes": ["The mean ε₁ first rises through zero at 1.00 eV, but with an ε₂ of 14 that is too damped to count as a plasmon. The lowest zero that is sharp, or has little loss, is the plasmon at 13.37 eV.", "Up to 8 eV, the mean ε₂ of the transitions between bands has local peaks of 26 at 1.4 eV, 16 at 3.8 eV and 4.8 at 7.6 eV. It is already over 1 at 0.3 eV, the lowest energy that is looked at, so no onset is given. A clear window, in which it stays under 1 just above the plasmon, is looked for only where the plasmon lies under 5 eV.", "Between 0.5 and 5 eV, a small sphere of it in water absorbs with its most prominent peak at 2.56 eV, where its cross-section for each volume is 23 μm² per μm³ and ε is −0.20 + 11i. By 5 eV that cross-section has risen further, to 49. The sphere's plasmon needs ε₁ near −3.5 and a small ε₂."]}, "run_times": {"this_property": ["r²SCAN single point with independent-particle optics (4 atoms, 1,024 k-points, 57 bands, k·p interpolation between the k-points): 28 s on 4 vCPUs (AMD EPYC)."]}}